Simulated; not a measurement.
{"film": "amorphous SrTiO₃", "guest": "Mg", "method": "Plane-wave PAW DFT in our DFT code, at Γ, in fixed periodic cells with one added atom of the guest. Many starts were proposed by a learned potential, and r²SCAN found every structure here, with a cutoff of 330 eV, coarse grids and a held total spin. Energies are single points at those structures, with a free spin and the program's search for lower electronic states, in r²SCAN, r²SCAN+rVV10 and PBEsol at 570 eV, and in HSE06 and DD-PBE0 at 510 eV. (The cutoffs are smooth, and the program's warnings quote their upper ends, 10% higher.) Another method may prefer another site, spin or path than r²SCAN's. DD-PBE0 is PBE0 with 1/ε∞ of exact exchange, here 0.26. A full shell with a wide gap was tested for a magnetic state only in r²SCAN. There is no spin–orbit coupling, and no thermal or zero-point term. A cell's highest filled and lowest empty Kohn–Sham levels are given where they lie at the guest, shifted for its images, which can put them outside the gap.", "cells": "The film is modelled by 6 periodic cells, with no surface, which were chosen from 8 for a low energy and a wide gap. First the learned potential PET-MAD-S 1.6 quenched them from the melt at a median rate of about 60 K/ps, with springs to keep hot anions from pairing. r²SCAN, in an earlier build of our DFT code, then aged each by keeping whichever of over 100 local disturbances lowered it, and r²SCAN+rVV10 relaxed it to zero stress. This record uses 2 of them.", "check_against_measurements": "We found no measured energy of solution or charge level to check these against. Ten ions' bonds in silica, two silicate glasses and As₂Se₃ were a mean of 3.7% from those in X-ray absorption, and mostly too long, which missed our mark of 3%. The measured ions have compensating charges nearby, which these lack, and six are in a glass of another composition.", "known_errors": "Cells scatter by a median 0.14 eV, and in 10 trials another seed's first search moved the stablest energy by a mean of 0.15 eV (each about 6% of a typical one), and at worst by 0.65 eV. In cells four times as large, 9 energies at charge +1 moved by a mean of 0.02 eV (about 1%), 16 at +2 by 0.10 eV (2%), and 10 at higher charges by 0.25 eV (5%), and at worst by 0.53 eV. About a tenth of charged sites have a potential that is centred away from the guest, and can be further off. VASP's r²SCAN, at the same structures, differed from 21 energies of solution by a mean of 0.04 eV (1.5%). A search twice as hard found a site over 0.1 eV lower for 16 of 81 charges, and ended that much higher for 3. Real films have rarer and deeper sites, and other defects, than a few small cells do, and their density may differ.", "film_alone": {"atoms_in_a_cell": {"O": 63, "Sr": 21, "Ti": 21}, "density_g_per_cm3": 4.22, "r²SCAN_permittivity_at_Γ_as_a_median_of_three_cells": {"static": 15.32, "optical": 3.8}, "gap_at_Γ_eV": {"r²SCAN": 3.57, "r²SCAN+rVV10": 3.56, "PBEsol": 3.17, "HSE06": 4.8, "DD-PBE0": 5.67}}, "definitions": "An energy of solution is that of moving one atom from its own crystal (hcp Mg, relaxed in each semilocal method on a dense mesh), or from the vacuum, to the lowest site found in a cell. Any electrons go to or from the middle of that method's gap. A real contact sets another Fermi level, and each eV higher adds the charge × 1 eV, so a negative energy needn't mean that the metal dissolves. A charge is the whole cell's, and needn't be the guest's oxidation state. Its images are corrected by Kumagai and Oba's scheme. Charges from 0 to +2 were tried. A learned potential relaxed over 100 starts in a cell, in its voids and its bonds, and at each charge r²SCAN relaxed the lowest few and some others. In cell 1 r²SCAN also started from low sites found there for Ru, Ir and W. In cell 2 r²SCAN also started from low sites found there for Ir and W. The guest replaces no atom, so a slow reaction with the film could end lower. A charge has values only if r²SCAN leaves no loose electron, hole or spin in the film in at least half of the cells, though the film's own bonds may take up or give a pair of electrons. A level under 0 or over the gap lies in a band. Two of the film's atoms count as bonded up to 0.33 Å over their covalent radii's sum, unless both are Si, Ge, B or P and they share two or more N, O or C neighbours. A bond is listed as broken or made only if their distance also changes by over 0.5 Å, and a metal's contacts with metals, Si or Ge aren't listed.", "stablest_charge_at_mid-gap": {"r²SCAN": "+2", "r²SCAN+rVV10": "+2", "PBEsol": "+2", "HSE06": "+2", "DD-PBE0": "+2"}, "its_mean_energy_of_solution_eV": {"from_its_crystal": {"r²SCAN": -3.38, "r²SCAN+rVV10": -3.47, "PBEsol": -3.07}, "from_the_free_atom": {"r²SCAN": -5.09, "r²SCAN+rVV10": -5.29, "PBEsol": -4.79, "HSE06": -4.99, "DD-PBE0": -5.05}}, "methods_agree_on": {"the_sign_from_its_crystal": true, "the_sign_from_the_free_atom": true}, "by_charge": {"+2": {"mean_from_its_crystal_eV": {"r²SCAN": -3.38, "r²SCAN+rVV10": -3.47, "PBEsol": -3.07}, "mean_from_the_free_atom_eV": {"r²SCAN": -5.09, "r²SCAN+rVV10": -5.29, "PBEsol": -4.79, "HSE06": -4.99, "DD-PBE0": -5.05}, "r²SCAN_lowest_sites": {"cell 1": {"from_its_crystal_eV": -3.3, "the_same_in_VASP_6.6.1_eV": -3.31, "charge_correction_in_that_eV": 0.39, "film's_bonds_changed": {"broken": {"Sr–O": 1}, "made": {"Sr–O": 1}}, "neighbours_Å": "O 1.91, O 1.95, O 1.99, O 1.99", "guest's_Bader_charge_e": 1.72, "cell's_moment_μB": 0, "atoms_within_3.6_Å_of_the_guest_xyz": "O 1.21 -0.87 1.20; O 0.51 1.50 -1.13; O -1.11 0.45 1.58; O -0.55 -1.33 -1.37; Ti 0.22 -0.51 2.74; Sr -1.83 2.32 0.25; Ti -2.03 -0.52 -2.16; O -2.96 0.51 -1.02; Sr 1.12 -0.42 -2.99; Sr 1.63 -2.87 -0.19; Ti 2.11 2.53 -0.71; O 1.76 2.84 0.99"}, "cell 2": {"from_its_crystal_eV": -3.46, "charge_correction_in_that_eV": 0.36, "film's_bonds_changed": {"made": {"Sr–O": 1}}, "neighbours_Å": "O 1.95, O 2.00, O 2.01, O 2.06, O 2.15", "guest's_Bader_charge_e": 1.74, "cell's_moment_μB": 0, "atoms_within_3.6_Å_of_the_guest_xyz": "O 0.42 -1.44 -1.25; O -1.36 -1.08 1.00; O 1.42 -0.51 1.33; O 0.56 1.17 -1.60; O -0.63 1.31 1.59; Ti 0.04 -0.81 2.58; Ti 1.04 -0.39 -2.63; Ti -2.38 0.47 1.68; O -2.98 1.31 0.09; Sr -0.53 3.23 0.06; Sr 3.51 -0.16 -0.15"}}}}, "charges_with_no_value": {"0": "In r²SCAN an electron lies in the film, away from the guest, in most or all of the cells.", "+1": "In r²SCAN an electron lies in the film, away from the guest, in most or all of the cells."}, "run_times": ["relaxations with a learned potential, and not DFT, 12 runs (106 atoms): 5 to 18 s each on one shared H100.", "relaxations at each charge, in r²SCAN at the searches' cutoff, in our DFT code, 2 runs (106 atoms): 1,333 to 1,544 s each on 8 vCPUs (Intel Xeon).", "relaxations at each charge, in r²SCAN at the searches' cutoff, in our DFT code, 2 runs (106 atoms): 186 to 360 s each on 4 vCPUs (AMD EPYC 9755).", "single points in r²SCAN, then r²SCAN+rVV10, then PBEsol, with the search for lower states, in our DFT code, 4 runs (105 to 106 atoms): 117 to 338 s each on 8 vCPUs (AMD EPYC, Intel Xeon).", "single points in HSE06, then DD-PBE0, with the search for lower states, in our DFT code, 2 runs (105 atoms): 17 to 21 s each on one H200.", "relaxations of the film with the guest taken out, in r²SCAN at the searches' cutoff, in our DFT code, 2 runs (105 atoms): 92 to 96 s each on 4 vCPUs (AMD EPYC 9755).", "single points in HSE06, then DD-PBE0, with the search for lower states, in our DFT code, 2 runs (106 atoms): 16 s each on one H100.", "the free atom in r²SCAN, in our DFT code (1 atoms): 39 s on 8 vCPUs (AMD EPYC).", "the free atom in r²SCAN+rVV10, in our DFT code (1 atoms): 51 s on 8 vCPUs (AMD EPYC).", "the free atom in PBEsol, in our DFT code (1 atoms): 7 s on 8 vCPUs (AMD EPYC).", "the free atom in HSE06, in our DFT code (1 atoms): 27 s on 8 vCPUs (AMD EPYC).", "the free atom in DD-PBE0, in our DFT code (1 atoms): 40 s on 8 vCPUs (Intel Xeon).", "the guest's own crystal, relaxed in r²SCAN, in our DFT code (2 atoms): 18 s on 8 vCPUs (AMD EPYC).", "the guest's own crystal, relaxed in r²SCAN+rVV10, in our DFT code (2 atoms): 13 s on 8 vCPUs (AMD EPYC).", "the guest's own crystal, relaxed in PBEsol, in our DFT code (2 atoms): 9 s on 8 vCPUs (AMD EPYC)."]}